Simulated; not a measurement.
{"film": "Ni2Si", "face": "δ-Ni₂Si(100)", "precursor": "Ni(CH2CHCH2)Cp", "co_reactants": ["SiH3Cl"], "abbreviations": {"CpH": "cyclopentadiene, C5H6", "Cp": "cyclopentadienyl, C5H5"}, "about": "A calculated cycle of thermal atomic layer deposition (ALD), in growth on one face of the film itself, so it says nothing of nucleation on another material. Its values are calculated, and use a measurement only where they say so. The precursor and the process may never have been tried, and volatility wasn't calculated. * marks an adsorbed species, (g) a gas and (s) a solid. Formulas show which atoms are joined, and no multiple bonds.", "caveat": "In rev-vdW-DF2's tests of this slab with Cl, CO and an adatom, a finer k-mesh than the energies' moved an energy of adsorption by up to 0.007 eV (0.5%), a wider cell (where the site was the same) by 0.009 eV (0.7%), and more held layers by 0.07 eV (5.0%), where the percentages are of those energies' mean size. The film is taken to be this form of the crystal, though it may grow in another, or be amorphous.", "series": ["Thermal ALD on δ-Ni₂Si(100) with SiH3Cl, in which the metal's precursor changes", "Thermal ALD on δ-Ni₂Si(100) from Ni(CH2CHCH2)Cp, in which the co-reactant changes", "Thermal ALD from Ni(CH2CHCH2)Cp and SiH3Cl, in which the film or its face changes"], "conditions": "Ni(CH2CHCH2)Cp at 10 Pa for 2 s, then SiH3Cl at 100 Pa for 10 s, each followed by 5 s in vacuum.", "method": {"slab": "The slab was cut from the crystal at rev-vdW-DF2's lattice (a = 5.016, b = 3.715, c = 7.040 Å), and is 6.9 Å thick, with its lowest 44% of atoms held and Ni outermost. In rev-vdW-DF2 it had the lowest surface energy, by only 1 to 3%, of 57 endings of 9 low-index faces that aren't polar, each in its smallest cell, at chemical potentials midway between those of the film's equilibria with its two neighbouring solids.", "dft": "Plane-wave PAW DFT in our DFT code. Each adsorbed fragment and each step was calculated alone on a slab about 11 to 14 Å wide. Learned potentials proposed poses and paths, and rev-vdW-DF2 gave the structures and the adsorbates' harmonic vibrations. r²SCAN+rVV10, optB88-vdW and RPBE are single points on those. optB88-vdW is close kin to rev-vdW-DF2, so their agreement shows little. RPBE has no dispersion, and can leave a molecule unbound on those structures, which acts as a false barrier to its landing, so its kinetics means little for bulky precursors.", "network": "The steps were listed by rule: the loss of each ligand, the scissions of small fragments, chosen transfers of H and of ligands, and the ways to volatile products. A step outside that list may be faster. A metal complex or silane that any of our cycles doses is taken only in the pose in which it lands, even where a step makes it on the face. Some have a form that is lower by 0.2 to about 2 eV, so such a step can be far too slow. A larger ligand breaks down only by the one or two routes that a rough search with the learned potential PET-MAD found easiest, and takes H in one order. That choice matters: for one Ru precursor, adding other cycles' carbon fragments cut the growth 7 to 600 times, and the precursor's own deposition thousands of times.", "rates": "Harmonic transition-state theory, on the adsorbates' own modes less a saddle's lowest, with those under 50 cm⁻¹ raised to that, and ideal gases with their full entropy. There's no tunnelling, and equivalent paths count once. Diffusion and a molecule's landing in its adsorbed state are assumed to have no barrier. An atom joins or leaves a solid, with no barrier, as a bare adatom. On a flat face a lone one usually lies well above the solid, so the last ligand may leave more easily at a real step or island. A metal atom can also do so with one of the face's O, as at a kink, and in a further run with one halogen. Either can give etching, which may or may not be real. Where DFT's layers of a compound film's own elements, or of Al or Zn, gather into islands, atoms also pass straight between those and the solids, which can speed etching as well as growth, though a step's values are a lone adatom's. Other atoms first have to leave theirs.", "simulation": "Our own mean-field rate equations, with 15 sites a nm² and nothing fitted to measurements, ran from the clean face for up to 100 cycles. Residues can go on building up for thousands, so even a growth that isn't marked as still changing may later fall, or stop. By-products never return, one with a metal, Si or B but no C or H leaves no faster than its vapour pressure in that functional allows (where it isn't also a reactant, and the calculated solids and 100 Pa of O2 can make it up; RPBE's is often many powers of ten above the others', and can give false etching), and the face keeps its structure. In a cycle, residues stay on top and block the face, and a solid that their chemical potentials favour is only noted. The precursor was also run by itself, on the steps that all its cycles on this face share, and once more with its metal's carbides, nitrides, oxides and phosphides free to grow and one atomic layer of the film within reach. Any carbon of its own can also become graphite, with no barrier, in a third such run, and in no other. In those three its own O, and its N except on a nitride, are crowded as its other fragments are. No other solid has a surface of its own, so the model can miss the growth of an oxide that ends a real window. The cycles ended sooner only where they repeated exactly, or were very slow to integrate. Any others are marked as still changing if their deposit varied by over 5% plus 0.005 atoms a nm² in the last 30, unless they swing. A swing's mean can depend on the time steps. The metal and each calculated compound of the film's two elements can grow, with no barrier to nucleation or to mixing, though a bare metal atom reaches a compound only through its pure solid, and one atomic layer of the earlier film can react in each cycle, or in the whole of a reactant's run by itself. Many windows rest on that depth. Si or B that nothing takes up stays adsorbed, so its dose limits itself by assumption. Bare foreign adatoms that are under 1e-20 a site name no solid, unless the face also holds islands of them, or bare carbon chains.", "crowding": "A fragment's binding weakens as in DFT's layers of it, or of one with the same two or more atoms other than H, and steeply beyond the densest, which a small cell can make too sharp for a large ligand. Any other, and NH3, is raised by the layer's spreading pressure times its van der Waals footprint, and if it's volatile by at most its binding. Any attraction in DFT's layers is left out, unless single atoms gather into islands. A gas with a calculated vapour pressure counts as volatile above 1e-4 Pa, a sharp switch that can itself start or stop the growth. Only this cycle's own layers lend their curves, so another cycle on this face may crowd the same fragment differently. A molecule that may lie on top of the layer takes almost no room, so one that evaporates slowly can pile up past a layer. A metal complex's saddle is raised as its reactants are, and any other by the mean of its two sides. There are no hydrogen bonds between unlike species, so NH3 and H2O are hindered too much. In 5678 of our rev-vdW-DF2 calculations of a fragment or a saddle in a layer of another, made after this rule was chosen, the mean rise was 0.52 eV, and 0.80 eV by this rule, whose mean error was 0.50 eV (77% of the rises' mean size). 40% of those layers were of O, CO, Cl or F, and 75% on pure metals. A full layer can jam, since a step's products need their whole size in it, which can give a false lack of growth. Growth can be very sensitive to those sizes: making one residue 7% smaller cut one cycle's a hundredfold, and giving fragments that differ only in H their own sizes, in place of one, moved some onsets by over 200 K, in several functionals alike. The model also assumes that H crowds only H, that bare metal atoms crowd only each other, that a co-reactant's own O, N, halogen, Si, B, Al or Zn species crowd only each other (but for O beside a halide or oxide precursor), and that all the rest crowd each other. In DFT's layers those groups do crowd each other. The assumption stands in for a real layer's defects and for reactions on top of it, so the groups' amounts can add up to more than a real face holds. One further run has a single group. Where a layer was calculated in two cells, and its lone fragment binds more strongly in the wider one than in the narrower, that gain is left out, as is any smaller repulsion."}, "checks_against_measurements": ["This model missed our pass mark against published processes (70% of each outcome right, and temperatures within 50 K, better than guessing their median and 75% in order). So did an earlier version, whose cases guided its changes. It ran at its own doses, on flat faces, and is fitted to no case, but wasn't built blind to any. Growth counted, self-limited or not, at any temperature that the paper tried, unless one foreign solid stayed favoured. The figures are rev-vdW-DF2's. Its new cases are too few for a pass. Of 6 processes that grew the metal, it grew it in 3, but all of those are just old cases with one more dose. In 6 that grew an oxide or a nitride, it grew no metal, but nothing else either. For 7 precursors, its temperatures of decomposition were a mean 219 K from the published ones (42% of the absolute temperature; +162 K with its sign), or 120 K (23%; +40 K) if their carbon can become graphite, against 85 K for guessing their median. Many of the published ones are only upper bounds, and one is disputed. On the old cases, which are no test of the changes, it grew the metal in 19 of the 24 that did (RPBE in 4, and rev-vdW-DF2 in 2 if every adsorbate crowds every other), and wrongly in 3 of the 11 that didn't. It was off by 78 K (16%; +58 K) in 18 lowest reported temperatures of growth, against 47 K for guessing, and by 267 K (50%; +255 K) in 8 of decomposition, or 126 K (24%; +37 K) with graphite, against 86 K. Temperatures outside 50 to 650 °C count as those ends, and without graphite 9 of the 15 precursors didn't decompose below 650 °C. Most of the processes that grew the metal burn the ligands of Ru, Rh or Ir, and none confirms the model's growth from a chloride, or of a silicide or an aluminide.", "Against the tabulated enthalpies of 26 whole reactions of 12 precursors (halides, carbonyls and RuO₄), for each molecule of precursor, the mean absolute error was 1.57 eV (47% of the mean size) in rev-vdW-DF2, 1.59 (47%) in r²SCAN+rVV10, 1.94 (57%) in optB88-vdW and 1.76 (52%) in RPBE. Every one was too far uphill in every method, so the methods' spread doesn't show this error. VASP repeated three of them in all but RPBE, and was a further 0.05 to 0.36 eV uphill (2% to 13% of the error). In rev-vdW-DF2, 93 differences between them of over 0.3 eV (5.1 on average) were 15% off, and 95% had the right sign. So rev-vdW-DF2 missed our pass mark (0.5 eV and 15%). For 3 that burn two precursors' ligands, the mean absolute error was 5.53 eV (8.9% of the mean size) in rev-vdW-DF2, 4.46 (7.1%) in r²SCAN+rVV10, 5.67 (9.1%) in optB88-vdW and 4.88 (7.8%) in RPBE. So rev-vdW-DF2 missed our pass mark (the same).", "Against 15 barriers of small molecules on Ru, Rh, Ir and NiAl, derived from measurements (three are those of functionals that match molecular beams, one of them RPBE), the mean absolute error was 0.41 eV (46% of the mean size) in rev-vdW-DF2, 0.50 (55%) in r²SCAN+rVV10, 0.35 (39%) in optB88-vdW and 0.16 (18%) in RPBE. On average rev-vdW-DF2 put the 7 from the gas 0.56 eV (77%) too low, the 5 splittings on the surface 0.29 eV (31%) too low and the 3 recombinations 0.28 eV (22%) too high. In rev-vdW-DF2, 29 differences between them of over 0.2 eV (0.87 on average) were 58% off, and 86% had the right sign. So rev-vdW-DF2 missed our pass mark (0.2 eV and 25%, with differences under 50% off and 85% right in sign). RPBE met it. Trends between faces are barely tested. No measured case had a halogen, a precursor or a large ligand, or was on Mo or a silicide.", "Against 9 binding energies of H, O and small molecules on Ru, Rh and Ir, derived from measurements, the mean absolute error was 0.33 eV (29% of the mean size) in rev-vdW-DF2, 0.49 (43%) in r²SCAN+rVV10, 0.33 (29%) in optB88-vdW and 0.29 (25%) in RPBE. In rev-vdW-DF2, all of them were too strong. RPBE's error is mostly that of NH₃ and two alkanes, which it binds too weakly or not at all. In rev-vdW-DF2, 7 differences between them of over 0.2 eV (0.61 on average) were 25% off, and 100% had the right sign. So rev-vdW-DF2 missed our pass mark (0.2 eV and 25%, with differences under 50% off and 85% right in sign). Trends between faces are barely tested. No measured case had a halogen, a precursor or a large ligand, or was on Mo or a compound."], "this_network": {"fragments": 86, "steps": {"with a saddle": 125, "with no saddle on their lowest proposed path": 2, "with an estimated top": 1, "dropped, since a fragment of theirs falls apart by itself": 1}, "layers": 15}, "how_steps_are_given": "Each functional's list is the reaction energy and the barrier (electronic, in eV), and log10 of the rate constant per second at 200, 300 and 400 °C. All are for the bare face, and count from reactants that lie apart, so crowding changes them. A rate is the constant times each reactant's coverage, and a landing's is for one site at its dose's pressure. The bonds and the prefactor are rev-vdW-DF2's, and the prefactor goes with the electronic barrier at 300 °C. The lists of fastest steps rank only scissions, chosen transfers and desorption, and not additions or most other reverse steps, which may be faster.", "cycle": {"simulation": "rev-vdW-DF2's at 400 °C", "outcome": "no growth of Ni2Si, with solid SiC favoured", "route": "A closed route for one unit of film, which doesn't run at any useful rate. It's pieced together from the commonest steps in any of that simulation's cycles, with a preference for taking up a co-reactant and for ordinary by-products.", "net": {"reaction": "2 Ni(CH2CHCH2)Cp(g) + 2 SiH3Cl(g) → Ni2Si(s) + 2 CpH(g) + 2 CH3CHCH2(g) + SiCl2(g) + H2(g)", "electronic energy, and free energy at 200, 300 and 400 °C with each gas at 1 bar, in eV": {"rev-vdW-DF2": [-2.47, -3.78, -4.09, -4.39], "r²SCAN+rVV10": [-2.08, -3.39, -3.7, -4.0], "optB88-vdW": [-2.32, -3.63, -3.94, -4.24], "RPBE": [-2.46, -3.77, -4.08, -4.38]}, "agreement": "The functionals agree on the sign at 300 °C, where they differ by up to 0.39 eV, or 10% of its mean size.", "by_other_methods": {"about": "Enthalpy at 298 K, partly from measurement. The gases and the solid's free atoms are in each method, in Gaussians, with rev-vdW-DF2's vibrations. The atoms condense by their elements' measured enthalpies of sublimation (CRC Handbook, 2000), and a compound forms from its elements in rev-vdW-DF2. It has no spin–orbit coupling, whose lowering of a heavy atom would put deposition further downhill. No rate or simulation uses it. Against the tabulated enthalpies of 12 reductions of gaseous halides and oxides by H₂, the mean absolute error was 0.46 eV (20% of the mean size) in ωB97M-V, 0.55 (23%) in ωB97M(2) and 0.35 (15%) in CCSD(T). So ωB97M-V missed our pass mark (0.5 eV and 15%). On the 26 reactions by which the slabs' methods were checked, the mean absolute error was 0.72 eV (21% of the mean size) in ωB97M-V, 0.85 (25%) in ωB97M(2) and 0.32 (9.4%) in CCSD(T). On the 3 that burn ligands, the mean absolute error was 1.68 eV (2.7% of the mean size) in ωB97M-V, 1.68 (2.7%) in ωB97M(2) and 0.32 (2.1%) in CCSD(T) (on the 1 that gave a value). No scored case had Rh or Ir. The double hybrid ωB97M(2) can break down on Ni and Co complexes: it gives 4.0 eV for Ni(CO)4 → Ni + 4 CO, over twice CCSD(T)'s 1.9. No scored case had Co.", "enthalpy_at_25_°C_eV": {"CCSD(T)": -1.42, "ωB97M-V": -3.56, "ωB97M(2)": 0.5}}}, "doses": [{"dose": "Ni(CH2CHCH2)Cp", "sum": "2 Ni(CH2CHCH2)Cp(g) + Si* → Ni2Si(s) + 2 cyclo[CCCHCHCH]* + 2 CH3CHCH2(g) + H2(g)", "steps": [{"step": "Ni(CH2CHCH2)Cp(g) → Ni(CH2CHCH2)(Cp)*", "times": "2", "rev-vdW-DF2": [-3.25, 0.0, 3.8, 3.8, 3.7], "r²SCAN+rVV10": [-3.56, 0.0, 3.8, 3.8, 3.7], "optB88-vdW": [-3.1, 0.0, 3.8, 3.8, 3.7], "RPBE": [-1.29, 0.0, 3.8, 3.8, 3.7]}, {"step": "Ni(CH2CHCH2)(Cp)* → Ni(Cp)* + CH2CHCH2*", "times": "2", "rev-vdW-DF2": [-0.4, 0.18, 11.0, 11.3, 11.6], "r²SCAN+rVV10": [-0.34, 0.22, 10.6, 11.0, 11.3], "optB88-vdW": [-0.49, 0.14, 11.4, 11.7, 11.9], "RPBE": [-0.64, 0.14, 11.4, 11.6, 11.9], "bonds_at_the_saddle": "Ni–C 2.07 Å", "log10_prefactor": 12.9}, {"step": "Ni(Cp)* → Ni(cyclo[CCHCHCHCH])* + H*", "times": "2", "rev-vdW-DF2": [0.58, 0.79, 6.1, 7.2, 8.1], "r²SCAN+rVV10": [0.54, 0.74, 6.5, 7.6, 8.4], "optB88-vdW": [0.72, 0.96, 4.2, 5.8, 6.8], "RPBE": [0.68, 0.96, 4.2, 5.7, 6.8], "bonds_at_the_saddle": "C–H 1.91 Å", "log10_prefactor": 14.2}, {"step": "Ni(cyclo[CCHCHCHCH])* → Ni* + cyclo[CCHCHCHCH]*", "times": "2", "rev-vdW-DF2": [0.41, 0.71, 4.7, 6.1, 7.0], "r²SCAN+rVV10": [0.43, 0.78, 4.0, 5.4, 6.5], "optB88-vdW": [0.34, 0.64, 5.4, 6.7, 7.5], "RPBE": [0.25, 0.64, 5.5, 6.7, 7.6], "bonds_at_the_saddle": "Ni–C 3.31 Å", "log10_prefactor": 12.3}, {"step": "cyclo[CCHCHCHCH]* → cyclo[CCCHCHCH]* + H*", "times": "2", "rev-vdW-DF2": [0.2, 0.76, 6.9, 8.1, 8.9], "r²SCAN+rVV10": [0.19, 0.83, 6.1, 7.4, 8.3], "optB88-vdW": [0.21, 0.79, 6.6, 7.8, 8.7], "RPBE": [0.29, 0.81, 6.4, 7.7, 8.5], "bonds_at_the_saddle": "C–H 1.85 Å", "log10_prefactor": 14.8}, {"step": "CH2CHCH2* + H* → CH3CHCH2*", "times": "2", "rev-vdW-DF2": [-0.22, 0.45, 8.0, 8.8, 9.4], "r²SCAN+rVV10": [-0.21, 0.44, 8.2, 9.0, 9.6], "optB88-vdW": [-0.3, 0.48, 7.7, 8.6, 9.2], "RPBE": [-0.34, 0.48, 7.7, 8.6, 9.2], "bonds_at_the_saddle": "C–H 1.58 Å", "log10_prefactor": 12.8}, {"step": "CH3CHCH2* → CH3CHCH2(g)", "times": "2", "rev-vdW-DF2": [1.38, 1.38, 3.0, 5.4, 7.0], "r²SCAN+rVV10": [1.55, 1.55, 1.2, 3.9, 5.8], "optB88-vdW": [1.37, 1.37, 3.1, 5.5, 7.1], "RPBE": [0.62, 0.62, 11.1, 12.1, 12.7], "log10_prefactor": 17.5}, {"step": "2 H* → H2*", "rev-vdW-DF2": [-0.04, 0.4, 9.3, 10.1, 10.7], "r²SCAN+rVV10": [-0.05, 0.37, 9.7, 10.4, 10.9], "optB88-vdW": [-0.09, 0.4, 9.4, 10.2, 10.7], "RPBE": [-0.01, 0.47, 8.7, 9.6, 10.2], "bonds_at_the_saddle": "H–H 1.59 Å", "log10_prefactor": 13.7}, {"step": "H2* → H2(g)", "rev-vdW-DF2": [0.58, 0.58, 9.0, 9.9, 10.6], "r²SCAN+rVV10": [0.73, 0.73, 7.4, 8.6, 9.5], "optB88-vdW": [0.52, 0.52, 9.7, 10.5, 11.1], "RPBE": [0.37, 0.37, 11.2, 11.7, 12.1], "log10_prefactor": 15.0}, {"step": "Ni* → Ni(s)", "times": "2", "reaction_energy_eV": {"rev-vdW-DF2": -0.06, "r²SCAN+rVV10": -0.2, "optB88-vdW": -0.02, "RPBE": 0.08}}, {"step": "2 Ni(s) + Si* → Ni2Si(s)", "reaction_energy_eV": {"rev-vdW-DF2": -1.16, "r²SCAN+rVV10": -1.23, "optB88-vdW": -1.06, "RPBE": -1.04}}]}, {"dose": "SiH3Cl", "sum": "2 cyclo[CCCHCHCH]* + 2 SiH3Cl(g) → 2 CpH(g) + SiCl2(g) + Si*", "steps": [{"step": "SiH3Cl(g) → SiH3Cl*", "times": "2", "rev-vdW-DF2": [-1.84, 0.0, 5.0, 5.0, 4.9], "r²SCAN+rVV10": [-2.12, 0.0, 5.0, 5.0, 4.9], "optB88-vdW": [-1.7, 0.0, 5.0, 5.0, 4.9], "RPBE": [-1.07, 0.0, 5.0, 5.0, 4.9]}, {"step": "SiH3Cl* → SiH2Cl* + H*", "times": "2", "rev-vdW-DF2": [-0.38, 0.04, 12.9, 13.0, 13.0], "r²SCAN+rVV10": [-0.49, 0.04, 12.9, 13.0, 13.0], "optB88-vdW": [-0.24, 0.05, 12.8, 12.9, 12.9], "RPBE": [-0.37, 0.05, 12.8, 12.9, 12.9], "bonds_at_the_saddle": "Si–H 2.10 Å", "log10_prefactor": 13.3}, {"step": "SiH2Cl* → SiHCl* + H*", "times": "2", "rev-vdW-DF2": [0.29, 0.3, 10.7, 11.2, 11.6], "r²SCAN+rVV10": [0.35, 0.35, 10.1, 10.8, 11.3], "optB88-vdW": [0.3, 0.33, 10.4, 10.9, 11.3], "RPBE": [0.25, 0.28, 10.9, 11.4, 11.7], "bonds_at_the_saddle": "Si–H 2.27 Å", "log10_prefactor": 13.9}, {"step": "SiHCl* → SiCl* + H*", "times": "2", "rev-vdW-DF2": [0.13, 0.24, 11.1, 11.5, 11.8], "r²SCAN+rVV10": [0.31, 0.31, 10.4, 11.0, 11.4], "optB88-vdW": [0.12, 0.28, 10.7, 11.2, 11.5], "RPBE": [-0.11, 0.21, 11.4, 11.8, 12.0], "bonds_at_the_saddle": "Si–H 2.22 Å", "log10_prefactor": 13.6}, {"step": "cyclo[CCCHCHCH]* + H* → cyclo[CCHCHCHCH]*", "times": "2", "rev-vdW-DF2": [-0.2, 0.56, 7.6, 8.6, 9.4], "r²SCAN+rVV10": [-0.19, 0.64, 6.7, 7.9, 8.8], "optB88-vdW": [-0.21, 0.58, 7.4, 8.4, 9.2], "RPBE": [-0.29, 0.52, 8.0, 9.0, 9.7], "bonds_at_the_saddle": "C–H 1.85 Å", "log10_prefactor": 13.6}, {"step": "cyclo[CCHCHCHCH]* + H* → (Cp)*", "times": "2", "rev-vdW-DF2": [-0.65, 0.37, 9.1, 9.8, 10.3], "r²SCAN+rVV10": [-0.5, 0.36, 9.2, 9.9, 10.4], "optB88-vdW": [-0.74, 0.37, 9.2, 9.9, 10.4], "RPBE": [-0.62, 0.44, 8.4, 9.2, 9.8], "bonds_at_the_saddle": "C–H 1.82 Å", "log10_prefactor": 13.1}, {"step": "(Cp)* + H* → CpH*", "times": "2", "rev-vdW-DF2": [-0.37, 0.68, 5.1, 6.4, 7.3], "r²SCAN+rVV10": [-0.43, 0.64, 5.4, 6.7, 7.5], "optB88-vdW": [-0.43, 0.73, 4.6, 5.9, 6.9], "RPBE": [-0.46, 0.71, 4.7, 6.1, 7.0], "bonds_at_the_saddle": "C–H 1.59 Å", "log10_prefactor": 12.3}, {"step": "CpH* → CpH(g)", "times": "2", "rev-vdW-DF2": [2.15, 2.15, -4.3, -0.4, 2.2], "r²SCAN+rVV10": [2.41, 2.41, -7.1, -2.7, 0.3], "optB88-vdW": [2.06, 2.06, -3.3, 0.3, 2.9], "RPBE": [0.99, 0.99, 8.1, 9.8, 10.9], "log10_prefactor": 18.5}, {"step": "SiCl* → Cl* + Si*", "rev-vdW-DF2": [-0.21, 0.32, 8.9, 9.5, 9.9], "r²SCAN+rVV10": [-0.26, 0.32, 9.0, 9.6, 10.0], "optB88-vdW": [-0.17, 0.35, 8.6, 9.2, 9.7], "RPBE": [0.03, 0.52, 6.8, 7.8, 8.4], "bonds_at_the_saddle": "Si–Cl 2.28 Å", "log10_prefactor": 12.3}, {"step": "SiCl* + Cl* → SiCl2*", "rev-vdW-DF2": [0.13, 0.24, 9.9, 10.3, 10.6], "r²SCAN+rVV10": [0.01, 0.18, 10.5, 10.8, 11.1], "optB88-vdW": [0.16, 0.25, 9.8, 10.2, 10.5], "RPBE": [0.35, 0.44, 7.7, 8.5, 9.1], "bonds_at_the_saddle": "Si–Cl 2.75 Å", "log10_prefactor": 12.4}, {"step": "SiCl2* → SiCl2(g)", "rev-vdW-DF2": [2.7, 2.7, -10.8, -5.9, -2.6], "r²SCAN+rVV10": [3.21, 3.21, -16.2, -10.5, -6.4], "optB88-vdW": [2.56, 2.56, -9.3, -4.7, -1.5], "RPBE": [1.88, 1.88, -2.0, 1.3, 3.6], "log10_prefactor": 17.8}]}]}, "competing_reactions": {"fastest_steps_of_each_reactant_and_ligand": {"Ni(CH2CHCH2)(Cp)*": [{"step": "Ni(CH2CHCH2)(Cp)* → Ni(CH2CHCH2)* + (Cp)*", "rev-vdW-DF2": [-0.08, 0.27, 10.8, 11.3, 11.7], "r²SCAN+rVV10": [-0.08, 0.26, 11.0, 11.4, 11.7], "optB88-vdW": [-0.08, 0.28, 10.7, 11.2, 11.6], "RPBE": [-0.21, 0.19, 11.7, 12.1, 12.3], "bonds_at_the_saddle": "Ni–C 3.15 Å", "log10_prefactor": 13.7}, {"step": "Ni(CH2CHCH2)(Cp)* → Ni(Cp)* + CH2CHCH2*", "values": "as above"}, {"step": "Ni(CH2CHCH2)(Cp)* → Ni(CH2CHCH)(Cp)* + H*", "rev-vdW-DF2": [0.17, 0.45, 9.5, 10.0, 10.4], "r²SCAN+rVV10": [0.12, 0.44, 9.6, 10.1, 10.5], "optB88-vdW": [0.26, 0.53, 8.6, 9.3, 9.8], "RPBE": [0.23, 0.53, 8.6, 9.3, 9.8], "bonds_at_the_saddle": "C–H 1.66 Å", "log10_prefactor": 14.0}, {"step": "Ni(CH2CHCH2)(Cp)* → Ni(CH2CHCH2)Cp(g)", "rev-vdW-DF2": [3.25, 3.25, -15.7, -9.7, -5.5], "r²SCAN+rVV10": [3.56, 3.56, -19.0, -12.4, -7.8], "optB88-vdW": [3.1, 3.1, -14.1, -8.4, -4.4], "RPBE": [1.29, 1.29, 5.2, 7.6, 9.2], "log10_prefactor": 18.9}], "SiH3Cl*": [{"step": "SiH3Cl* → SiH2Cl* + H*", "values": "as above"}, {"step": "SiH3Cl* → SiH3* + Cl*", "rev-vdW-DF2": [-0.56, 0.6, 6.5, 7.6, 8.4], "r²SCAN+rVV10": [-0.7, 0.62, 6.4, 7.5, 8.3], "optB88-vdW": [-0.46, 0.64, 6.1, 7.3, 8.1], "RPBE": [-0.43, 0.66, 5.9, 7.1, 7.9], "bonds_at_the_saddle": "Si–Cl 3.14 Å", "log10_prefactor": 12.9}, {"step": "SiH3Cl* → SiH3Cl(g)", "rev-vdW-DF2": [1.84, 1.84, -2.5, 0.9, 3.2], "r²SCAN+rVV10": [2.12, 2.12, -5.4, -1.6, 1.1], "optB88-vdW": [1.7, 1.7, -1.0, 2.1, 4.2], "RPBE": [1.07, 1.07, 5.8, 7.7, 9.0], "log10_prefactor": 17.0}], "CH2CHCH2*": [{"step": "CH2CHCH2* → CH2CHCH* + H*", "rev-vdW-DF2": [0.63, 0.92, 4.5, 5.9, 7.0], "r²SCAN+rVV10": [0.54, 0.92, 4.5, 5.9, 7.0], "optB88-vdW": [0.7, 0.98, 3.8, 5.3, 6.5], "RPBE": [0.73, 1.1, 2.5, 4.3, 5.6], "bonds_at_the_saddle": "C–H 1.99 Å", "log10_prefactor": 14.0}, {"step": "CH2CHCH2* → CH2CCH2* + H*", "rev-vdW-DF2": [0.74, 1.2, 1.6, 3.5, 4.9], "r²SCAN+rVV10": [0.72, 1.16, 2.0, 3.9, 5.2], "optB88-vdW": [0.85, 1.36, -0.1, 2.1, 3.7], "RPBE": [0.84, 1.43, -0.9, 1.5, 3.1], "bonds_at_the_saddle": "C–H 1.89 Å", "log10_prefactor": 14.1}, {"step": "CH2CHCH2* → CH2CH* + CH2*", "rev-vdW-DF2": [0.84, 1.21, 0.1, 2.2, 3.8], "r²SCAN+rVV10": [0.72, 1.18, 0.4, 2.5, 4.0], "optB88-vdW": [0.83, 1.28, -0.6, 1.6, 3.3], "RPBE": [0.9, 1.32, -1.1, 1.3, 2.9], "bonds_at_the_saddle": "C–C 2.10 Å", "log10_prefactor": 12.9}], "(Cp)*": [{"step": "(Cp)* → cyclo[CCHCHCHCH]* + H*", "rev-vdW-DF2": [0.65, 1.02, 2.5, 4.3, 5.6], "r²SCAN+rVV10": [0.5, 0.87, 4.2, 5.7, 6.7], "optB88-vdW": [0.74, 1.11, 1.6, 3.5, 4.9], "RPBE": [0.62, 1.07, 2.0, 3.9, 5.2], "bonds_at_the_saddle": "C–H 1.82 Å", "log10_prefactor": 13.3}, {"step": "(Cp)* → CHCHCHCHCH*", "rev-vdW-DF2": [0.86, 1.07, 1.0, 2.9, 4.3], "r²SCAN+rVV10": [0.86, 1.11, 0.6, 2.6, 4.0], "optB88-vdW": [0.87, 1.1, 0.7, 2.7, 4.1], "RPBE": [0.92, 1.13, 0.4, 2.4, 3.9], "bonds_at_the_saddle": "C–C 2.09 Å", "log10_prefactor": 12.4}]}, "the_precursor_alone": {"about": "One dose and purge of the precursor on the clean face at 400 °C, in rev-vdW-DF2's simulation.", "gases_given_off_less_taken_up_per_nm2": {"H2(g)": 5.1, "Ni(CH2CHCH2)Cp(g)": -2.6, "CpH(g)": 0.13, "CH3CHCH2(g)": 0.086}, "left_on_each_nm2": {"CHCHC*": 2.2, "cyclo[CCCHCHCH]*": 1.6, "Ni*": 1.5, "cyclo[CH(Si)CHCHCHCH]*": 0.99}, "one_of_its_routes": "Ni(CH2CHCH2)Cp(g) → Ni* + cyclo[CCCHCHCH]* + CHCHC* + 5/2 H2(g)", "steps": [{"step": "Ni(CH2CHCH2)Cp(g) → Ni(CH2CHCH2)(Cp)*", "values": "as above"}, {"step": "Ni(CH2CHCH2)(Cp)* → Ni(CH2CHCH)(Cp)* + H*", "values": "as above"}, {"step": "Ni(CH2CHCH)(Cp)* → Ni(Cp)* + CH2CHCH*", "rev-vdW-DF2": [0.05, 0.38, 9.3, 10.0, 10.5], "r²SCAN+rVV10": [0.09, 0.4, 9.1, 9.9, 10.4], "optB88-vdW": [-0.05, 0.37, 9.4, 10.1, 10.6], "RPBE": [-0.13, 0.35, 9.7, 10.3, 10.8], "bonds_at_the_saddle": "Ni–C 2.66 Å", "log10_prefactor": 13.4}, {"step": "Ni(Cp)* → Ni(cyclo[CCHCHCHCH])* + H*", "values": "as above"}, {"step": "Ni(cyclo[CCHCHCHCH])* → Ni* + cyclo[CCHCHCHCH]*", "values": "as above"}, {"step": "cyclo[CCHCHCHCH]* → cyclo[CCCHCHCH]* + H*", "values": "as above"}, {"step": "CH2CHCH* → CHCHCH* + H*", "rev-vdW-DF2": [0.05, 0.55, 8.5, 9.3, 9.8], "r²SCAN+rVV10": [-0.02, 0.56, 8.3, 9.1, 9.7], "optB88-vdW": [0.14, 0.6, 7.9, 8.8, 9.5], "RPBE": [0.14, 0.66, 7.2, 8.3, 9.0], "bonds_at_the_saddle": "C–H 1.71 Å", "log10_prefactor": 14.1}, {"step": "CHCHCH* → CHCHC* + H*", "rev-vdW-DF2": [0.21, 0.65, 7.5, 8.5, 9.3], "r²SCAN+rVV10": [0.17, 0.62, 7.8, 8.8, 9.4], "optB88-vdW": [0.32, 0.76, 6.3, 7.5, 8.4], "RPBE": [0.3, 0.79, 6.0, 7.2, 8.2], "bonds_at_the_saddle": "C–H 1.74 Å", "log10_prefactor": 14.2}, {"step": "2 H* → H2*", "times": "5/2", "values": "as above"}, {"step": "H2* → H2(g)", "times": "5/2", "values": "as above"}]}, "by_thermodynamics": {"about": "Each reactant's most favourable overall reaction by itself or with the film, whatever its rate, among the calculated solids and this network's gases, by rev-vdW-DF2's free energy at 300 °C.", "Ni(CH2CHCH2)Cp": {"reaction": "12/7 Ni2Si(s) + Ni(CH2CHCH2)Cp(g) → 1/7 Ni31Si12(s) + 11/2 C(s) + 5/2 CH4(g)", "electronic energy, and free energy at 200, 300 and 400 °C with each gas at 1 bar, in eV": {"rev-vdW-DF2": [-4.57, -5.32, -5.46, -5.59], "r²SCAN+rVV10": [-4.67, -5.41, -5.55, -5.68], "optB88-vdW": [-4.69, -5.43, -5.57, -5.7], "RPBE": [-3.77, -4.51, -4.65, -4.78]}, "agreement": "The functionals agree on the sign at 300 °C, where they differ by up to 0.92 eV, or 17% of its mean size."}, "SiH3Cl": {"reaction": "3/4 Ni2Si(s) + SiH3Cl(g) → 3/2 NiSi(s) + 1/4 SiCl4(g) + 3/2 H2(g)", "electronic energy, and free energy at 200, 300 and 400 °C with each gas at 1 bar, in eV": {"rev-vdW-DF2": [-0.48, -0.79, -0.85, -0.9], "r²SCAN+rVV10": [-0.42, -0.73, -0.79, -0.85], "optB88-vdW": [-0.39, -0.7, -0.75, -0.81], "RPBE": [-0.24, -0.56, -0.61, -0.67]}, "agreement": "The functionals agree on the sign at 300 °C, where they differ by up to 0.24 eV, or 32% of its mean size."}}, "decomposition_in_the_gas": {"method": "Single points in Gaussian bases in our DFT code, on PBE0-D3(BJ) structures, for the single steps that a search with the learned potential OrbMol-v2 found likeliest. Saddles have transition-state theory's rates, and bonds that break without one a ceiling, from rejoining at every collision. The rates are for 10 Pa of the vapour in 100 Pa of N2, and are forward ones alone, so less is lost where the products rejoin. Surfaces, chains and routes of several steps aren't counted, and can be far faster. Against 5 measured rates of silanes' and aluminium alkyls' eliminations at high pressure, the rates were off by a mean factor of 18.1 in ωB97M-V, 19.8 in PBE0-D3(BJ) and 86.0 in r²SCAN-D4. As free-energy barriers, in ωB97M-V, 8 differences between them of over 0.2 eV (0.68 on average) were 29% off, and 100% had the right sign. So ωB97M-V missed our pass mark (tenfold, with differences under 50% off and 85% right in sign). No transition metal's rate was checked, nor the slowing at low pressure. These rates aren't in the simulation.", "Ni(CH2CHCH2)Cp": {"fastest_at_400_°C": "Ni(CH2CHCH2)Cp → NiHCp + CH2CCH2", "doubts": ["Some of these results are doubtful; see the notes after them."], "log10 of a ceiling on the calculated channels' forward rate per second at 200, 300 and 400 °C": {"ωB97M-V": [-7.3, -2.6, 0.7], "PBE0-D3(BJ)": [-8.6, -3.6, -0.2], "r²SCAN-D4": [-12.4, -6.8, -2.9], "ωB97M(2)": [-23.1, -15.6, -10.4], "CCSD(T)": [-15.0, -8.9, -4.7]}, "notes_on_the_results": {"doubts": ["The fastest channel, Ni(CH2CHCH2)Cp → NiHCp + CH2CCH2, needs a change of spin, so its real rate may be lower by many powers of ten.", "ωB97M-V's energy of Ni(CH2CHCH2)Cp → NiHCp + CH2CCH2 is 70 kJ/mol below CCSD(T)'s 337 (both electronic), so the main value is unsure.", "The energy of Ni(CH2CHCH2)Cp → NiHCp + CH2CCH2 by ωB97M(2) lies 97 kJ/mol outside the other functionals' 267 to 313 (all electronic). Either side may be wrong."]}}, "SiH3Cl": {"fastest_at_400_°C": "SiH3Cl → SiHCl + H2", "log10 of the calculated channels' forward rate per second at 200, 300 and 400 °C": {"ωB97M-V": [-16.1, -11.2, -7.7], "PBE0-D3(BJ)": [-14.9, -10.2, -6.9], "r²SCAN-D4": [-14.4, -9.8, -6.6], "ωB97M(2)": [-17.2, -12.1, -8.5], "CCSD(T)": [-16.5, -11.5, -8.0]}}}}, "simulated_growth": {"about": "Simulated every 25 °C. Growth is the metal's atoms a nm² in the last cycle, and counts from 0.15. It's unlimited, as in chemical vapour deposition, if it's over 30 or if a dose of the precursor by itself still deposits over a quarter as much after 200 to 1,900 s of it, on the shared steps, which lack any traps or routes that this cycle's add. That deposit may then still be changing, by tenfold or more. What one reactant deposits otherwise is named at about that share, and etching is a net loss of the metal. Such rates assume an endless supply of gas. Self-limited growth needn't be saturated, since the cycle may clear the residues that stop a reactant by itself. A window is where growth is self-limited, the metal's share of the deposit is within 9 at.% of the film's, the precursor doesn't go on depositing with its residues, and no foreign solid is named. One is named only if it's favoured at the end of every dose (in unlimited growth, of the precursor's), among the elements and the incomplete set of compounds, nearly all binary, that were calculated. The face also has to hold over one atom a nm² of each of its foreign elements, even if only in whole ligands, so a solid may be favoured within a window too. Of several, the one that gains most for each of its atoms is named, though another may be more stable. Where the cycles swing, and no solid passes that test in all of them, one that passes it in over half of them is named. All four functionals put every checked deposition from a halide, a carbonyl or RuO4 too far uphill, by about half of its enthalpy's mean size, so a lack of growth, or etching, may be false even where they agree.", "doubt": "Any metal from the precursor by itself grows at this compound face's rates, though it would soon cover the face, so such growth may be false. As the precursor lands, a ligand already lets go of much of its hold on the metal, so its binding includes that, and its first barriers aren't those of the whole molecule. Whether a search finds such a form is partly chance, and can make similar precursors' binding differ by over 2 eV. The precursor's carbon has no sink in the model's main runs, so any that stays shuts the face, and limits the growth by assumption. A lack of deposition by the precursor alone, or a window's upper end, is therefore no sign that it's stable. In the other limit, if its carbon can also become graphite with no barrier, which may be too easy, the precursor alone first goes on depositing at 475 °C in rev-vdW-DF2. Only bare C atoms and chains become graphite, so any other fragments can jam the face, and delay that by over 100 K. Near or below the simulated amounts of Si* and SiCl*, DFT's layers rebuild the face or react, so their saturation is unsure, and a real face may go on reacting.", "rev-vdW-DF2": {"outcomes": {"50 to 200 °C": "no growth of Ni2Si, with solid C favoured", "225 °C": "no growth of Ni2Si, with solid SiC favoured", "250 °C": "no growth of Ni2Si, with solid C favoured", "275 to 650 °C": "no growth of Ni2Si, with solid SiC favoured"}, "°C": [100, 150, 200, 250, 300, 350, 400], "Ni in a cycle": [0, 0, 0, 0, 0, 0, 0], "Si in a cycle": [0, 0, 0.033, 0, 0, 0, 0], "Ni from the precursor alone, with no sink for its carbon": [0.011, 0, 0, 0, 0, 0, 0], "Ni from the precursor alone, if its residues can form solids, and its carbon graphite, with no barrier": [0.011, 0, 0, 0, 0, 0, 0.0099], "still_changing_in_the_last_cycle": "75 and 625 to 650 °C", "C left in broken ligands by its first dose": [12, 15, 18, 19, 19, 20, 20], "at_400_°C_where_the_cycles_give_no_growth": {"left_on_each_nm2": {"Si*": 20, "cyclo[CCCHCHCH]*": 3.8, "C2*": 0.19}, "most_limiting_step": "None was found within a few cycles, but making CHC* + H* → C2H2* ten times faster both ways helps later. Over the last 20 of 200 more cycles the mean growth is 0.0004 with that haste, and 5.6e-05 without. No other step was followed so long."}}, "r²SCAN+rVV10": {"outcomes": {"50 to 100 °C": "no growth of Ni2Si", "125 °C": "no growth of Ni2Si, with solid SiC favoured", "150 to 225 °C": "no growth of Ni2Si, with solid C favoured", "250 to 500 °C": "no growth of Ni2Si, with solid SiC favoured", "525 to 650 °C": "self-limited growth, off the film's composition, with solid SiC favoured"}, "°C": [100, 150, 200, 250, 300, 350, 400], "Ni in a cycle": [0, 0, 0, 0, 0, 0, 0], "Si in a cycle": [0, 0, 0, 0, 0, 0, 0], "Ni from the precursor alone, with no sink for its carbon": [0.0058, 0, 0, 0, 0, 0, 0], "Ni from the precursor alone, if its residues can form solids, and its carbon graphite, with no barrier": [0.0058, 0, 0, 0, 0, 0, 0.011], "still_changing_in_the_last_cycle": "50 °C", "earlier_cycles_that_did_grow_where_the_last_doesn't,_if_ten_or_more": {"100 °C": 15}, "C left in broken ligands by its first dose": [13, 14, 15, 17, 18, 19, 19], "at_400_°C_where_the_cycles_give_no_growth": {"left_on_each_nm2": {"Si*": 21, "cyclo[CCCHCHCH]*": 3.8, "C2*": 0.067}, "most_limiting_step": "CHC* + H* → C2H2*, in the dose and purge of SiH3Cl. Its barrier on the bare face is 0.50 eV. Made ten times faster both ways, it raises the growth a few cycles later from 7.1e-05 to 0.00013, the most of 3 tried that pile up no residue. Over the last 20 of 200 more cycles the mean growth is 0.00041 with that haste, and 3e-05 without."}}, "optB88-vdW": {"outcomes": {"50 to 150 °C": "no growth of Ni2Si, with solid C favoured", "175 to 225 °C": "no growth of Ni2Si, with solid SiC favoured", "250 to 300 °C": "no growth of Ni2Si, with solid C favoured", "325 to 650 °C": "no growth of Ni2Si, with solid SiC favoured"}, "°C": [100, 150, 200, 250, 300, 350, 400], "Ni in a cycle": [0, 0, 0, 0, 0, 0, 0], "Si in a cycle": [0, 0, 0, 0, 0, 0, 0], "Ni from the precursor alone, with no sink for its carbon": [0.014, 0, 0, 0, 0, 0, 0], "Ni from the precursor alone, if its residues can form solids, and its carbon graphite, with no barrier": [0.014, 0, 0, 0, 0, 0, 0.021], "earlier_cycles_that_did_grow_where_the_last_doesn't,_if_ten_or_more": {"175 °C": 12, "200 °C": 12}, "C left in broken ligands by its first dose": [11, 15, 19, 21, 21, 21, 21], "at_400_°C_where_the_cycles_give_no_growth": {"left_on_each_nm2": {"Si*": 19, "cyclo[CCCHCHCH]*": 4.0, "C2*": 0.081}, "most_limiting_step": "The face is still slowly filling with C, of which the doses remove less than they bring."}}, "RPBE": {"outcomes": {"50 to 75 °C": "no growth of Ni2Si, with solid C favoured", "100 to 175 °C": "no growth of Ni2Si, with solid SiC favoured", "200 to 525 °C": "no growth of Ni2Si, with solid C favoured", "550 to 650 °C": "no growth of Ni2Si, with solid SiC favoured"}, "°C": [100, 150, 200, 250, 300, 350, 400], "Ni in a cycle": [0, 0, 0, 0, 0, 0, 0], "Si in a cycle": [0, 0, 0, 0, 0, 0, 0], "Ni from the precursor alone, with no sink for its carbon": [0.029, 0, 0, 0, 0, 0, 0], "Ni from the precursor alone, if its residues can form solids, and its carbon graphite, with no barrier": [0.029, 0, 0, 0, 0, 0, 0.0054], "still_changing_in_the_last_cycle": "100 and 500 °C", "earlier_cycles_that_did_grow_where_the_last_doesn't,_if_ten_or_more": {"100 °C": 17, "125 °C": 14}, "C left in broken ligands by its first dose": [5.8, 9.4, 12, 11, 10, 10, 10], "at_400_°C_where_the_cycles_give_no_growth": {"left_on_each_nm2": {"Si*": 17, "cyclo[CCCHCHCH]*": 2.2, "C2*": 0.22}, "most_limiting_step": "The face is still slowly filling with C, of which the doses remove less than they bring."}}, "rev-vdW-DF2, if every adsorbate crowds every other": {"50 to 125 °C": "no growth of Ni2Si", "150 °C": "self-limited growth, off the film's composition", "175 to 375 °C": "no growth of Ni2Si", "400 to 425 °C": "no growth of Ni2Si; the precursor by itself deposits more if its residues can form Ni3C (which is unstable to its elements at 300 °C, and so stands for an impure film)", "450 to 500 °C": "no growth of Ni2Si", "525 °C": "no growth of Ni2Si; the precursor by itself deposits more if its residues can form Ni3C (which is unstable to its elements at 300 °C, and so stands for an impure film)", "550 °C": "no growth of Ni2Si", "575 to 600 °C": "no growth of Ni2Si; the precursor by itself deposits more if its residues can form Ni3C (which is unstable to its elements at 300 °C, and so stands for an impure film)", "625 to 650 °C": "no growth of Ni2Si"}, "rev-vdW-DF2, if a metal atom can join or leave the film with one halogen, as at a kink": {"50 to 200 °C": "no growth of Ni2Si, with solid C favoured", "225 °C": "no growth of Ni2Si, with solid SiC favoured", "250 °C": "no growth of Ni2Si, with solid C favoured", "275 to 650 °C": "no growth of Ni2Si, with solid SiC favoured"}}, "one_simulated_cycle": {"about": "Cycle 100 of rev-vdW-DF2's simulation at 400 °C, on each nm². Only the largest amounts are given.", "doses": [{"dose": "Ni(CH2CHCH2)Cp", "gases_given_off_less_taken_up": {}, "left_after_its_purge": {"Si*": 20, "cyclo[CCCHCHCH]*": 3.8, "C2*": 0.19}, "change_in_solids": {}}, {"dose": "SiH3Cl", "gases_given_off_less_taken_up": {}, "left_after_its_purge": {"Si*": 20, "cyclo[CCCHCHCH]*": 3.8, "C2*": 0.19}, "change_in_solids": {}}]}, "simulated_window_up_to_400_°C": {"rev-vdW-DF2": "none", "r²SCAN+rVV10": "none", "optB88-vdW": "none", "RPBE": "none", "agreement": "No functional has one.", "rev-vdW-DF2, if every adsorbate crowds every other": "none", "rev-vdW-DF2, if a metal atom can join or leave the film with one halogen, as at a kink": "none"}}